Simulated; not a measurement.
{"formula": "Rb3USe4", "space_group": "P2/c", "property": "relaxed structure and formation energy", "method": {"name": "r²SCAN+rVV10", "program": "dft", "known_error": "On compounds of Pa to Cm in our tests, with or without rVV10, it missed over 50 measured formation enthalpies by 0.07 to 0.08 eV per atom and 147 volumes by 2.2% on average. Its competing phases and elements may have used any of our builds. Put on one zero, their energies agreed within 0.13 meV per atom in nine of ten, but about one magnetic run in fifty ended in another state."}, "notes": ["A learned potential took the relaxation's first steps, and DFT finished it. No distortion of lower symmetry was looked for, except any that an order of spins or orbitals brings, so the crystal may be unstable against one.", "The values with spin–orbit coupling rest on a further run, with no atom moved and the spins started along c. All the others leave it out. With Pa to Cm we haven't tested the coupling's effect on the formation energy against measurement, and it can differ much between functionals and between programs.", "The hull is built from a list of measured and predicted phases of these elements, in the same method. Most of those were relaxed by a learned potential and then loosely by DFT, which in a few left the potential's cell as it was.", "In our tests the cohesive energies of Th to Cm missed by up to 1 eV per atom.", "A label such as Rb1 counts that element's sites, in the structure's order.", "The formation energy is relative to bcc Rb, α-U and trigonal Se.", "Our list of phases has no other structure of this formula, so none was compared.", "A partly filled 5f shell has several states in r²SCAN, and a calculation can end in one that is up to 0.1 eV per atom above the lowest, with another gap and another ranking of the magnetic orders.", "The moments on uranium are the spins alone, without the orbital moment, which opposes the spin and is usually as large or larger. The real moments on uranium, and their order, may be quite different, or they may vanish.", "Uranium has no stable isotope, so this crystal is radioactive.", "Its gap is called direct or indirect in the zone of the magnetic cell, which is twice as large as the crystal's primitive cell and folds its bands. r²SCAN puts the filled 5f levels of uranium too high and the empty ones too low, so the real gap may be much wider than r²SCAN's.", "With spin–orbit coupling a gap in r²SCAN+rVV10 is usually too narrow, so it needn't be nearer the real one than the gap without.", "r²SCAN+rVV10 can choose the wrong magnetic order, or give one to a crystal that really has none."], "caution": "Some of these results are doubtful; see the notes after them.", "structure": {"cell": {"a": 8.323, "b": 9.352, "c": 7.546, "beta": 109.26}, "sites": [["Rb", "2e", 0, 0.1093, 0.25], ["Rb", "2e", 0, 0.6097, 0.25], ["Rb", "2f", 0.5, 0.3891, 0.25], ["U", "2f", 0.5, 0.8825, 0.25], ["Se", "4g", 0.2835, 0.3174, 0.5474], ["Se", "4g", 0.3142, 0.0991, 1.0022]], "relaxed_in": "r²SCAN+rVV10", "before_relaxation": {"source": "a calculated one from the Alexandria database", "space_group": "P2/c", "cell": {"a": 8.455, "b": 9.51, "c": 7.676, "beta": 109.31}, "sites": [["Rb", "2e", 0, 0.1121, 0.25], ["Rb", "2e", 0, 0.6199, 0.25], ["Rb", "2f", 0.5, 0.3874, 0.25], ["U", "2f", 0.5, 0.8837, 0.25], ["Se", "4g", 0.2861, 0.3151, 0.5518], ["Se", "4g", 0.3169, 0.0962, 0.9998]]}}, "values": {"formation_energy_eV_per_atom": -1.481, "energy_above_hull_meV_per_atom": 0, "cohesive_energy_eV_per_atom": 3.89, "band_gap_eV": 1.22, "gap_is_direct": true, "least_direct_gap_eV": 1.22, "density_g_per_cm3": 4.85, "volume_Å3_per_atom": 34.66, "magnetic_order": "antiferromagnetic", "kind_of_order_is_decided_in_this_method": true, "net_moment_μB_per_formula_unit": 0.0, "formation_energy_with_spin_orbit_eV_per_atom": -1.493, "band_gap_with_spin_orbit_eV": 1.02, "dimensions_of_bonding": 3, "is_polar": false, "nearest_neighbours_Å": {"U–Se": 2.69, "Rb–Se": 3.28}, "neighbours": {"Rb1": "6 Se (2 at 3.30, 2 at 3.31 and 2 at 3.68 Å)", "Rb2": "6 Se (2 at 3.28 and 4 at 3.82 Å, the nearest two 156° apart) [RbSe₆ octahedron, uneven bonds, angles 67 to 106°]", "Rb3": "6 Se (2 at 3.36, 2 at 3.37 and 2 at 3.38 Å)", "U": "6 Se (2 at 2.69, 2 at 2.83 and 2 at 2.84 Å) [USe₆ octahedron, angles 79 to 96°]", "Se1": "1 U at 2.69 Å and 5 Rb (4 at 3.28 to 3.38 and 1 at 3.82 Å)", "Se2": "2 U at 2.83 and 2.84 Å (101° apart) and 4 Rb at 3.31 to 3.82 Å"}, "lowest_mixture_of_other_formulas": [{"formula": "Rb2USe3", "space_group": "C2/m", "share_of_atoms": 0.75, "formation_energy_eV_per_atom": -1.571, "structure_is_by_analogy": true}, {"formula": "Rb2Se2", "space_group": "Pbam", "share_of_atoms": 0.25, "formation_energy_eV_per_atom": -1.117, "structure_is_by_analogy": true}], "energy_above_that_mixture_meV_per_atom": -23}, "notes_on_the_results": {"notes": ["Through its 6 Se, U shares edges with 2 U. That count leaves out Rb.", "Its band edges weren't searched for again with spin–orbit coupling, so its gap with that may be too wide."]}, "run_times": {"relaxation_and_ground_state": ["The learned potential PET-OMat, first guess at the structure, which DFT may not use (16 atoms): 12 s on 4 vCPUs (AMD EPYC).", "r²SCAN+rVV10 single point, 17 runs: from 9 s (16 atoms, 45 k-points, light settings) to 58 s (32 atoms, 36 k-points, spin-polarised) on 16 vCPUs (Intel Xeon), summing to 8.4 min.", "r²SCAN+rVV10 relaxation (16 atoms, 45 k-points, spin-polarised, 9 steps): 5.6 min on 16 vCPUs (Intel Xeon).", "r²SCAN+rVV10 single point with band energies, 3 runs (32 atoms, spin-polarised): from 71 s (8 k-points, bands at 14 k-points) to 1.9 min (36 k-points, bands at 36 k-points) on 16 vCPUs (Intel Xeon), summing to 4.6 min.", "r²SCAN+rVV10+SOC single point with band energies (32 atoms, 8 k-points, bands at 14 k-points): 2.7 min on 16 vCPUs (Intel Xeon).", "Together these used 5.7 vCPU-hours."]}}